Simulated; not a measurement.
{"formula": "Sn2Se2S", "space_group": "Cmc2_1", "property": "optical response and colour of a metal", "method": {"name": "r²SCAN+rVV10", "program": "dft", "known_error": "In our tests on 21 metals, its reflectance near 633 nm missed the measured one by 4 percentage points in the median, but by 19 to 28 in copper, TiN and AuAl₂, and in an earlier test by 38 in VN."}, "notes": ["The spectrum is that of independent particles, without local fields or spin–orbit coupling. The free electrons' damping isn't calculated, but taken as 0.1 eV. The transitions between bands are smeared by 0.1 eV, and their lifetimes, which would smooth peaks and dips, are left out.", "A reflectance is a flat surface's at normal incidence, and the colour is that of its mirror reflection in daylight. They and ε are means over polarisations. The film is free-standing and has that mean ε, and the sunlight is AM1.5G. The sphere is far smaller than the wavelength, and a value for a range is a mean over photon energy. The dip is the lowest clear local minimum from 390 to 750 nm, and its place is only rough.", "The lowest plasmon is taken as the first energy at which ε₁ rises through zero with an ε₂ under 2, or under 5 if that zero is sharp. The strongest peak of energy loss can lie far higher. Over 8 eV ε₁ often grazes zero, so the plasmon can be many eV wide, and another zero could have counted. Its energy hasn't been tested against measurement."], "values": {"unscreened_plasma_energy_of_free_electrons_eV": 4.02, "least_unscreened_plasma_energy_over_polarisations_eV": 2.66, "polarisation_of_plasmon_and_onset": "along c", "lowest_plasmon_eV": 17.16, "interband_onset_eV": null, "reflectance_percent": {"450 nm": 49, "550 nm": 43, "633 nm": 36, "650 nm": 36}, "permittivity_at_633_nm": {"ε1": 9.1, "ε2": 6.7}, "dip_in_reflectance": {"wavelength_nm": 650, "reflectance_percent": 36}, "interband_ε2": {"0.5 eV": 25, "0.75 eV": 23, "1 eV": 17, "1.25 eV": 9.6, "1.5 eV": 6.4, "2 eV": 7.2, "3 eV": 16, "5 eV": 8.4}, "colour_CIELAB": {"L*": 71, "a*": -2, "b*": -7, "C*": 7}, "sunlight_absorbed_by_an_opaque_piece_percent": 54, "daylight_through_a_10_nm_film_percent": 37, "width_of_hyperbolic_range_eV": 0.59, "absorption_of_a_small_sphere_in_water_um2_per_um3": {"400 to 700 nm": 9.4, "700 to 1350 nm": 5.3}, "mean_interband_ε2_from_800_to_2500_nm": 16}, "structure": {"cell": {"a": 3.988, "b": 22.646, "c": 5.509}, "sites": [["Sn", "4a", 0, 0.097, 0], ["Sn", "4a", 0, 0.3052, 0.0019], ["Se", "4a", 0, 0.2956, 0.502], ["Se", "4a", 0, 0.4878, 0.4974], ["S", "4a", 0, 0.1145, 0.5023]], "relaxed_in": "r²SCAN+rVV10", "starting_structure": "a calculated one from the Alexandria database"}, "ground_state": {"method": "r²SCAN+rVV10", "program": "dft", "energy_above_hull_meV_per_atom": 124, "magnetic_order": "none"}, "notes_on_the_results": {"notes": ["The free electrons' plasma energy is 4.02 eV (2.8 along a, 2.7 along b and 5.8 along c). The plasmon is given for light polarised along c, where the crystal conducts best. That polarisation's ε₁ first rises through zero at 1.92 eV, but with an ε₂ of 10 that is too damped to count as a plasmon. The lowest zero that is sharp, or has little loss, is the plasmon at 17.16 eV.", "Up to 8 eV, the mean ε₂ of the transitions between bands has a local peak of 16 at 3.0 eV. For light polarised along c, the ε₂ of the transitions between bands is already over 1 at 0.3 eV, the lowest energy that is looked at, so no onset is given. A clear window, in which it stays under 1 just above the plasmon, is looked for only where the plasmon lies under 5 eV.", "At 633 nm, depending on the polarisation, it reflects 34% along a, 34% along b and 42% along c, a contrast of 8 points.", "Between 0.5 and 5 eV, a small sphere of it in water absorbs with its most prominent peak at 0.97 eV, where its cross-section for each volume is 8.6 μm² per μm³ and ε is −0.33 + 6.4i for the polarisation that absorbs most. By 5 eV that cross-section has risen further, to 64. The sphere's plasmon needs ε₁ near −3.5 and a small ε₂.", "From 1.13 eV to 1.72 eV the crystal is hyperbolic: ε₁ is negative for one polarisation and positive for another, and in both larger in size than ε₂. The loss matters least at 1.40 eV, where ε is 8.8 + 3.0i along a, 7.7 + 2.5i along b and −22 + 17i along c. Its lower end is set by the positive ε₁, and just beyond it ε is 3.5 + 3.6i along a. Its upper end is set by the negative ε₁, and just beyond it ε is −9.2 + 9.5i along c.", "The remaining notes are on the crystal's structure and ground state.", "The crystal's structure is within 0.1 Å of space group Cmcm."]}, "run_times": {"this_property": ["r²SCAN+rVV10 single point with independent-particle optics (10 atoms, 336 k-points, 168-point k-mesh for the optics, 137 bands, k·p interpolation between the k-points): 76 s on 16 vCPUs (Intel Xeon)."]}}